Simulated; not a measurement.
{"formula": "SnNb2O6", "space_group": "C2/c", "property": "relaxed structure and ground state", "method": {"name": "RPBE", "program": "dft", "in_general": "The crystal is relaxed with density functional theory in a plane-wave PAW code, using RPBE, a GGA functional, with spin. DFT starts from a learned potential's guess (PET-MAD or PET-OMat) where that lies near the starting structure, and from the starting structure too where the guess goes far. A few collinear magnetic orders are tried wherever a moment survives, and the relaxation keeps the starting symmetry unless such an order lowers it. All this is at 0 K, for perfectly ordered crystals, without zero-point energy, spin–orbit coupling, a Hubbard U or long-range dispersion forces."}, "structure": {"cell": {"a": 17.513, "b": 4.967, "c": 5.769, "beta": 92.61}, "sites": [["Sn", "4e", 0, 0.2194, 0.25], ["Nb", "8f", 0.1711, 0.2438, 0.6759], ["O", "8f", 0.0745, 0.0863, 0.5967], ["O", "8f", 0.1446, 0.468, 0.9125], ["O", "8f", 0.2195, 0.0506, 0.3517]], "relaxed_in": "RPBE", "starting_structure": "a measured one from the Crystallography Open Database", "before_relaxation": {"space_group": "C2/c", "cell": {"a": 17.093, "b": 4.877, "c": 5.558, "beta": 90.85}, "sites": [["Sn", "4e", 0, 0.2405, 0.25], ["Nb", "8f", 0.1699, 0.2419, 0.6723], ["O", "8f", 0.0731, 0.0799, 0.5987], ["O", "8f", 0.1426, 0.4581, 0.9308], ["O", "8f", 0.2192, 0.0632, 0.3527]]}}, "values": {"volume_Å3_per_atom": 13.93, "density_g_per_cm3": 5.31, "formation_energy_eV_per_atom": -2.216, "band_gap_eV": 2.04, "least_direct_gap_eV": 2.14, "magnetic_order": "none"}, "measured": ["Measured at an unlisted temperature: a = 17.093 Å, b = 4.877 Å, c = 5.558 Å and β = 90.85° (Ercit and Černý, The Canadian Mineralogist 26, 899, 1988; COD 9004194). The relaxed volume is 8.2% larger. In the measured cell, the relaxed fractional coordinates put every atom within 0.12 Å of its measured place."], "notes_on_the_results": {"notes": ["Relaxed SnNb₂O₆: space group C2/c, 18 atoms in the primitive cell, 13.93 Å³ per atom, 5.31 g/cm³", "Neighbours: Sn has 4 O (2 at 2.21 and 2 at 2.43 Å) [SnO₄, all to one side, with angles of 78, 81, 93 and 148°]. Nb has 6 O at 1.84 to 2.30 Å [NbO₆ octahedron, uneven bonds, angles 77 to 101°]. O1 has 1 Nb at 1.90 Å and 2 Sn at 2.21 and 2.43 Å. O2 has 2 Nb at 1.84 and 2.12 Å (152° apart). O3 has 3 Nb (1 at 1.95, 1 at 2.18 and 1 at 2.30 Å). The shortest Nb–Nb distance is 3.50 Å, Sn–Sn 3.62 Å and Sn–Nb 3.79 Å.", "Formation energy: −2.216 eV per atom, from grey Sn (space group Fd-3m), bcc Nb (space group Im-3m) and O₂ molecules.", "Magnetism: no moments survive from a start with parallel spins.", "Band gap (RPBE): 2.04 eV, indirect, from the zone-boundary point k = (1, 0, 0) to a point near k = (1.02, 0.27, −0.18). The least direct gap is 2.14 eV, at a point near k = (0.96, 0.22, 0.08). Here k is in the reciprocal axes of the conventional cell."]}, "run_times": {"this_calculation": ["RPBE single point, 2 runs (18 atoms): 12 s (36 k-points, spin-polarised) and 28 s (196 k-points) on 4 vCPUs (Intel Xeon).", "RPBE relaxation (18 atoms, 36 k-points, 10 steps): 28 s on 4 vCPUs (Intel Xeon).", "RPBE single point with band energies (18 atoms, 36 k-points, bands at 94 k-points): 6 s on 16 vCPUs (AMD EPYC).", "RPBE single point with band energies, 2 runs (18 atoms, 36 k-points): 14 s (bands at 15 k-points) and 16 s (bands at 29 k-points) on 4 vCPUs (Intel Xeon).", "Together these used 8.1 vCPU-minutes."]}}